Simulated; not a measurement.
{"formula": "Ca4MgTa3N8", "space_group": "R-3m", "property": "optical response and colour of a metal", "method": {"name": "r²SCAN", "program": "dft", "known_error": "In our tests on 21 metals, its reflectance near 633 nm missed the measured one by 4 percentage points in the median, but by 19 to 28 in copper, TiN and AuAl₂, and in an earlier test by 38 in VN."}, "notes": ["The spectrum is that of independent particles, without local fields or spin–orbit coupling. The free electrons' damping isn't calculated, but taken as 0.1 eV. The transitions between bands are smeared by 0.1 eV, and their lifetimes, which would smooth peaks and dips, are left out.", "A reflectance is a flat surface's at normal incidence, and the colour is that of its mirror reflection in daylight. They and ε are means over polarisations. The film is free-standing and has that mean ε, and the sunlight is AM1.5G. The sphere is far smaller than the wavelength, and a value for a range is a mean over photon energy.", "The lowest plasmon is taken as the first energy at which ε₁ rises through zero with an ε₂ under 2, or under 5 if that zero is sharp. The strongest peak of energy loss can lie far higher."], "caution": "Some of these results are doubtful; see the notes after them.", "values": {"unscreened_plasma_energy_of_free_electrons_eV": 3.4, "least_unscreened_plasma_energy_over_polarisations_eV": 3.18, "polarisation_of_plasmon_and_onset": "none, as they are those of the mean ε", "lowest_plasmon_eV": 1.16, "interband_onset_eV": null, "width_of_clear_window_above_plasmon_eV": 0.09, "reflectance_percent": {"450 nm": 28, "550 nm": 23, "633 nm": 20, "650 nm": 19}, "permittivity_at_633_nm": {"ε1": 6.6, "ε2": 1.4}, "interband_ε2": {"0.5 eV": 2.9, "0.75 eV": 0.64, "1 eV": 0.25, "1.25 eV": 0.97, "1.5 eV": 0.79, "2 eV": 1.4, "3 eV": 5.8, "5 eV": 3.7}, "colour_CIELAB": {"L*": 55, "a*": -2, "b*": -8, "C*": 8}, "sunlight_absorbed_by_an_opaque_piece_percent": 69, "daylight_through_a_10_nm_film_percent": 72, "width_of_hyperbolic_range_eV": 0.0, "absorption_of_a_small_sphere_in_water_um2_per_um3": {"400 to 700 nm": 5.3, "700 to 1350 nm": 15}, "mean_interband_ε2_from_800_to_2500_nm": 0.85}, "structure": {"cell": {"a": 6.375, "c": 16.499}, "sites": [["Ca", "3a", 0, 0, 0], ["Ca", "9e", 0.5, 0, 0], ["Mg", "3b", 0, 0, 0.5], ["Ta", "9d", 0.5, 0, 0.5], ["N", "6c", 0, 0, 0.2376], ["N", "18h", 0.159, 0.841, 0.0973]], "relaxed_in": "r²SCAN", "starting_structure": "a calculated one from the Alexandria database"}, "ground_state": {"method": "r²SCAN", "program": "dft", "energy_above_hull_meV_per_atom": 29, "magnetic_order": "none"}, "notes_on_the_results": {"notes": ["The free electrons' plasma energy is 3.40 eV (3.5 across c and 3.2 along c). With the transitions between bands, the lowest plasmon lies at 1.16 eV, where the mean ε₁ rises through zero and ε₂, with the free electrons' part, is 1.2. By axis, the lowest plasmons are: 1.17 eV across c and 1.14 eV along c.", "Up to 8 eV, the mean ε₂ of the transitions between bands has local peaks of 1.3 at 1.4 eV and 7.7 at 3.5 eV. It is already over 1 at 0.3 eV, the lowest energy that is looked at, so no onset is given. But it falls under 1 higher up. Counting only energies below 5 eV, it stays there longest from 0.67 eV, and that stretch ends at 1.26 eV. It stays under 1 from the plasmon up to 1.26 eV, which is a clear window of 0.09 eV, less than the transitions are smeared by.", "At 633 nm, depending on the polarisation, it reflects 22% across c and 16% along c, a contrast of 6 points.", "Between 0.5 and 5 eV, a small sphere of it in water absorbs with its most prominent peak at 1.02 eV, where its cross-section for each volume is 64 μm² per μm³ and ε is −3.7 + 1.5i for the polarisation that absorbs most. The sphere's plasmon needs ε₁ near −3.5 and a small ε₂.", "The remaining notes are on the crystal's structure and ground state.", "The ground state's Fermi level lies about 0.9 eV above a gap of about 0.5 eV, with 1 electron between them for every 16 atoms."]}, "run_times": {"this_property": ["r²SCAN single point with independent-particle optics (16 atoms, 7×7×7 k-mesh, 165 bands, k·p interpolation between the k-points): 3.1 min on 4 vCPUs (Intel Xeon)."]}}